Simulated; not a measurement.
{"formula": "Tl4TeBr2", "space_group": "I-42d", "property": "relaxed structure and formation energy", "method": {"name": "r²SCAN+rVV10", "program": "our DFT code"}, "notes": ["A learned potential took the relaxation's first steps, and DFT finished it. No distortion of lower symmetry was looked for, except any that an order of spins or orbitals brings, so the crystal may be unstable against one.", "The values with spin–orbit coupling rest on a further run, with no atom moved. All the others leave it out. In our tests on six compounds, our DFT code and VASP differed by 0.01 eV per atom on average in the coupling's effect on the formation energy.", "The hull is built from a list of measured and predicted phases of these elements, in the same method. Most of those were relaxed by a learned potential and then loosely by DFT, which in a few left the potential's cell as it was.", "Without spin–orbit coupling, which lowers free atoms of Tl, Pb, Bi and Po, the cohesive energy is too high.", "The formation energy is relative to hcp Tl, trigonal Te and solid Br₂.", "Our list of phases has no other structure of this formula, so none was compared.", "Without spin–orbit coupling, the gap in r²SCAN+rVV10 of a halide of Tl or Pb is typically about 10% too narrow.", "With spin–orbit coupling a gap in r²SCAN+rVV10 is usually too narrow, so it needn't be nearer the real one than the gap without."], "structure": {"cell": {"a": 9.708, "c": 10.026}, "sites": [["Tl", "16e", 0.0736, 0.1732, 0.2999], ["Te", "4a", 0, 0, 0], ["Br", "8d", 0.3581, 0.25, 0.125]], "relaxed_in": "r²SCAN+rVV10", "before_relaxation": {"source": "a calculated one from the Alexandria database", "space_group": "I-42d", "cell": {"a": 9.944, "c": 10.239}, "sites": [["Tl", "16e", 0.0695, 0.1766, 0.2983], ["Te", "4a", 0, 0, 0], ["Br", "8d", 0.3576, 0.25, 0.125]]}}, "values": {"formation_energy_eV_per_atom": -0.669, "energy_above_hull_meV_per_atom": 27, "cohesive_energy_eV_per_atom": 2.8, "band_gap_eV": 1.31, "gap_is_direct": false, "least_direct_gap_eV": 1.43, "density_g_per_cm3": 7.77, "volume_Å3_per_atom": 33.75, "magnetic_order": "none", "formation_energy_with_spin_orbit_eV_per_atom": -0.593, "band_gap_with_spin_orbit_eV": 1.01, "least_direct_gap_with_spin_orbit_eV": 1.17, "dimensions_of_bonding": 3, "is_polar": false, "nearest_neighbours_Å": {"Tl–Br": 3.24, "Tl–Te": 3.29}, "neighbours": {"Tl": "4 Br at 3.24 to 3.59 Å, 2 Te at 3.29 and 3.52 Å and 3 Tl (1 at 3.65, 1 at 3.74 and 1 at 3.81 Å) [TlBr₄Te₂ octahedron, uneven bonds, angles 80 to 110°]", "Te": "8 Tl (4 at 3.29 and 4 at 3.52 Å)", "Br": "8 Tl at 3.24 to 3.59 Å"}, "lowest_mixture_of_other_formulas": [{"formula": "Tl5Te2Br", "space_group": "I4/mcm", "share_of_atoms": 0.571, "formation_energy_eV_per_atom": -0.503, "structure_is_from": "the Materials Project"}, {"formula": "TlBr", "space_group": "Pm-3m", "share_of_atoms": 0.429, "formation_energy_eV_per_atom": -0.954, "structure_is_from": "the Materials Project"}], "energy_above_that_mixture_meV_per_atom": 27}, "notes_on_the_results": {"notes": ["Through its 2 Te and 4 Br, Tl shares faces with 5 Tl, edges with 6 Tl, and corners with 15 Tl (Tl–Br/Te–Tl 126 to 169°).", "The relaxed crystal is itself among the listed phases, one from Alexandria.", "No moments survive from a start with parallel spins.", "The band gap is indirect, from a point near k = (0, 0, 0.27) to a point near k = (0.4, 0, 0). The least direct gap lies at a point near k = (0.35, 0, 0). Here k is in the reciprocal axes of the conventional cell."], "on_the_method": {"known_error": "On compounds with a large volume per atom in our tests, it missed measured formation enthalpies by 0.06 eV per atom and volumes by 1.7% on average. Its competing phases and elements may have used any of our builds. Put on one zero, their energies agreed within 0.13 meV per atom in nine of ten, but about one magnetic run in fifty ended in another state."}}, "run_times": {"relaxation_and_ground_state": ["The learned potential PET-MAD, first guess at the structure, which DFT may not use (14 atoms): 12 s on 4 vCPUs (AMD EPYC).", "Our DFT code, r²SCAN+rVV10 single point, 2 runs (14 atoms): 14 s (3×3×3 k-mesh, spin-polarised) and 16 s (16 k-points) on 4 vCPUs.", "Our DFT code, r²SCAN+rVV10 relaxation, 2 runs (14 atoms): 7 s (3×3×3 k-mesh, 6 steps) and 15 s (5×5×5 k-mesh, 2 steps) on 16 vCPUs.", "Our DFT code, r²SCAN+rVV10 single point with band energies, 2 runs (14 atoms, 3×3×3 k-mesh): 11 s (bands at 30 k-points) and 14 s (bands at 37 k-points) on 16 vCPUs (Intel Xeon).", "Our DFT code, r²SCAN+rVV10 single point with band energies, 2 runs (14 atoms, 3×3×3 k-mesh): 9 s (bands at 4 k-points) and 11 s (bands at 11 k-points) on 4 vCPUs (AMD EPYC).", "Our DFT code, r²SCAN+rVV10+SOC single point with band energies, 2 runs (14 atoms, 16 k-points): 13 s (with a search for the band edges over many further k-points) and 20 s (bands at 12 k-points) on 16 vCPUs.", "Together these used 25 vCPU-minutes."]}}